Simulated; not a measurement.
{"formula": "Nb5S8", "space_group": "C2/m", "property": "one free layer's structure and bands, and the energy to peel it off the crystal", "method": {"name": "r²SCAN+rVV10", "program": "dft", "known_error": "Layers with moments or a Hubbard U are all but untested against measurement, and in our tests of r²SCAN+rVV10 on others its exfoliation energies lay within the wide scatter of measurements for three crystals and 35% under the one measurement for a fourth, and of gapless layers only graphene has been compared, whose work function it put 0.3 eV too low."}, "notes": ["The layer's values leave out spin–orbit coupling.", "The free layer keeps the order of spins that it has within the crystal, and no other was tried.", "r²SCAN can give a metal moments that the real one lacks, so the layer's may be false, and so may the bands that it has with them.", "The shortest contact between the crystal's layers is S–S.", "The layer was relaxed with about 14 Å of vacuum between its images, keeping its symmetry, and wasn't tested for distortions or unstable vibrations. Its cell is converged to about 0.3% by its stress, with any steps made between relaxations in fixed cells.", "The space group and the ground state are the bulk crystal's, as are the sizes of the errors in the later notes, though their warnings about the method hold for the layer too.", "The remaining notes are on the crystal's structure and ground state.", "r²SCAN+rVV10 can give a metal moments that are too large, or that the real one lacks, and can choose the wrong order."], "structure": {"free_layer": {"layer_group_in_its_standard_setting": "p2/m11", "cell": {"a": 5.791, "b": 6.61, "gamma": 90.0}, "columns": ["element", "x", "y", "height_Å", "moment_within_its_sphere_μB"], "atoms": [["Nb", 0.9925, 0.0, -3.218, 0.0], ["Nb", 0.9925, 0.5, -3.218, 0.0], ["Nb", 0.484, 0.25, -3.197, 0.0], ["Nb", 0.484, 0.75, -3.197, 0.0], ["Nb", 0.0, 0.0, 0.0, 0.77], ["Nb", 0.0, 0.5, 0.0, -0.77], ["Nb", 0.516, 0.25, 3.197, 0.0], ["Nb", 0.516, 0.75, 3.197, 0.0], ["Nb", 0.0075, 0.0, 3.218, 0.0], ["Nb", 0.0075, 0.5, 3.218, 0.0], ["S", 0.3212, 0.0, -4.77, 0.0], ["S", 0.3212, 0.5, -4.77, 0.0], ["S", 0.8209, 0.25, -4.749, 0.0], ["S", 0.8209, 0.75, -4.749, 0.0], ["S", 0.3232, 0.0, -1.607, 0.0], ["S", 0.3232, 0.5, -1.607, 0.0], ["S", 0.8167, 0.25, -1.594, 0.0], ["S", 0.8167, 0.75, -1.594, 0.0], ["S", 0.1833, 0.25, 1.594, 0.0], ["S", 0.1833, 0.75, 1.594, 0.0], ["S", 0.6768, 0.0, 1.607, 0.0], ["S", 0.6768, 0.5, 1.607, 0.0], ["S", 0.1791, 0.25, 4.749, 0.0], ["S", 0.1791, 0.75, 4.749, 0.0], ["S", 0.6788, 0.0, 4.77, 0.0], ["S", 0.6788, 0.5, 4.77, 0.0]], "relaxed_in": "r²SCAN+rVV10"}, "bulk_crystal": {"cell": {"a": 25.383, "b": 3.305, "c": 5.791, "beta": 102.48}, "sites": [["Nb", "2a", 0, 0, 0], ["Nb", "4i", 0.13, 0, 0.1308], ["Nb", "4i", 0.3708, 0, 0.361], ["S", "4i", 0.0648, 0, 0.7383], ["S", "4i", 0.1924, 0, 0.8612], ["S", "4i", 0.3085, 0, 0.6391], ["S", "4i", 0.4358, 0, 0.7555]], "relaxed_in": "r²SCAN+rVV10", "starting_structure": "a guess, made by putting other elements into another crystal's structure, and relaxing or resizing it with learned potentials"}}, "values": {"exfoliation_energy_meV_per_Å2": 28.3, "exfoliation_energy_meV_per_atom": 42, "layer_band_gap_eV": 0.0, "layer_states_at_fermi_level_per_eV_per_atom": 0.34, "layer_work_function_eV": 6.18, "layer_magnetic_order": "antiferromagnetic", "layer_thickness_between_outermost_nuclei_Å": 9.54, "layer_strain_when_freed_percent": 0.0, "layer_spacing_in_the_crystal_Å": 12.39, "shortest_contact_between_layers_Å": 3.44}, "ground_state": {"method": "r²SCAN+rVV10", "program": "dft", "energy_above_hull_meV_per_atom": 40, "magnetic_order": "antiferromagnetic"}, "notes_on_the_results": {"notes": ["The cell given is the layer's magnetic one, with 2 times the area of its chemical cell.", "The remaining notes are on the crystal's structure and ground state.", "Another structure of this formula, one from the Materials Project in space group P312, lies 29 meV per atom below the crystal."]}, "run_times": {"this_property": ["r²SCAN+rVV10 single point, 11 runs (26 atoms, spin-polarised): from 42 s (90 k-points, cell with vacuum) to 2.8 min (540 k-points) on 16 vCPUs (AMD EPYC), summing to 21 min.", "r²SCAN+rVV10 relaxation in a fixed cell, 3 runs (26 atoms, 90 k-points, spin-polarised, cell with vacuum, 4 steps): 56 to 82 s each on 16 vCPUs (AMD EPYC), summing to 3.2 min.", "r²SCAN+rVV10 single point with band energies (26 atoms, 90 k-points, bands at 88 k-points, spin-polarised, cell with vacuum): 87 s on 16 vCPUs (AMD EPYC).", "Together these used 6.8 vCPU-hours."]}}